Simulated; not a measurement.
{"formula": "C30H28S2", "space_group": "P-1", "property": "band gap", "method": {"name": "HSE06, without phonons or spin–orbit coupling, but for the values that name the coupling", "program": "dft", "known_error": ""}, "notes": ["Coordinates of k are in the reciprocal axes of the conventional cell."], "values": {"band_gap_eV": 3.45, "gap_type": "direct", "valence_top_at": "zone-boundary point k = (0, 0, 0.5)", "conduction_bottom_at": "zone-boundary point k = (0, 0, 0.5)", "least_direct_gap_eV": 3.45, "band_gap_with_spin_orbit_eV": 3.45}, "structure": {"cell": {"a": 6.061, "b": 7.58, "c": 12.844, "alpha": 101.76, "beta": 95.16, "gamma": 96.43}, "sites": [["C", "2i", 0.0053, 0.0703, 0.1565], ["C", "2i", 0.0298, 0.6453, 0.724], ["C", "2i", 0.0646, 0.5327, 0.3299], ["C", "2i", 0.092, 0.2475, 0.2063], ["C", "2i", 0.1055, 0.3148, 0.9148], ["C", "2i", 0.1495, 0.6859, 0.3729], ["C", "2i", 0.1618, 0.0208, 0.4136], ["C", "2i", 0.2041, 0.0087, 0.826], ["C", "2i", 0.244, 0.7207, 0.7089], ["C", "2i", 0.2525, 0.8635, 0.4201], ["C", "2i", 0.2935, 0.207, 0.8767], ["C", "2i", 0.3282, 0.8984, 0.7592], ["C", "2i", 0.4089, 0.2978, 0.7959], ["C", "2i", 0.4654, 0.2151, 0.9735], ["C", "2i", 0.4675, 0.9076, 0.4812], ["H", "2i", 0.028, 0.695, 0.1501], ["H", "2i", 0.0006, 0.0301, 0.3734], ["H", "2i", 0.0337, 0.2696, 0.9814], ["H", "2i", 0.1061, 0.991, 0.1045], ["H", "2i", 0.1718, 0.4582, 0.943], ["H", "2i", 0.2569, 0.304, 0.1931], ["H", "2i", 0.2954, 0.2895, 0.7235], ["H", "2i", 0.3418, 0.6396, 0.656], ["H", "2i", 0.3924, 0.1506, 0.0333], ["H", "2i", 0.3916, 0.8526, 0.0503], ["H", "2i", 0.4636, 0.4415, 0.8315], ["H", "2i", 0.4926, 0.9524, 0.7436], ["H", "2i", 0.4432, 0.7631, 0.2271], ["H", "2i", 0.4726, 0.6434, -0.0113], ["S", "2i", 0.3309, 0.2159, 0.4796]], "relaxed_in": "r²SCAN+rVV10", "starting_structure": "a measured one from the Crystallography Open Database"}, "ground_state": {"method": "r²SCAN+rVV10", "program": "dft", "energy_above_hull_meV_per_atom": 185, "band_gap_eV": 2.81, "magnetic_order": "none"}, "notes_on_the_results": {"notes": ["Spin–orbit coupling doesn't change the gap in r²SCAN on this structure, and so is taken not to change HSE06's.", "The remaining notes are on the crystal's structure and ground state.", "Its volume ends 5% smaller than in the measured structure from which it began. The calculation leaves out thermal and zero-point expansion."]}, "run_times": {"this_property": ["HSE06 single point with band energies (60 atoms, 18 k-points, bands at 8 k-points): 27 s on 32 vCPUs (AMD EPYC).", "r²SCAN single point, 2 runs (60 atoms): 7 s (18 k-points) and 14 s (72 k-points) on 16 vCPUs (AMD EPYC).", "r²SCAN single point with band energies, 2 runs (60 atoms, 18 k-points): 14 s (bands at 48 k-points) and 23 s (bands at 103 k-points) on 16 vCPUs (AMD EPYC).", "r²SCAN+SOC single point with band energies (60 atoms, 18 k-points, with a search for the band edges over many further k-points): 23 s on 16 vCPUs (AMD EPYC).", "Together these used 36 vCPU-minutes.", "Of these, the runs added for a study of the band edges with spin–orbit coupling (methods run: r²SCAN, r²SCAN+SOC) used 22 vCPU-minutes.", "A calculation may also rest on runs that weren't added for it."]}}